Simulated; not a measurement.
{"formula": "Bi2ZnB2O7", "space_group": "Pba2", "property": "a calculation that gave no result", "of": "the electronic and static permittivities, Born charges and optical vibrations at Γ", "method": {"name": "the dielectric response, starting from the crystal as relaxed in B3LYP", "program": "our DFT code", "in_general": "Perturbation theory gives the electronic permittivity and Born charges, without dispersion corrections. Where it can't take the ground state's functional, the crystal is relaxed in another. Harmonic vibrations give the ions' part. Against measurements, r²SCAN's electronic permittivity was typically 5% off (HSE06's 2%), at worst 31% high or 66% low, and the top frequency 3%. Across 120 crystals, r²SCAN's static permittivity was typically 4% off below 20, and 21% above. Our DFT code gives the electrons' response and force constants. A repeat uses VASP. Our own scripts take slopes where VASP gives only forces or Berry phases, impose symmetry and sum rules, find the modes, and apply Gonze and Lee's formulas."}, "notes": ["Its times may leave out other runs that it had begun."], "structure": {"cell": {"a": 10.964, "b": 11.181, "c": 4.946}, "sites": [["Bi", "4c", 0.019, 0.191, 0], ["Bi", "4c", 0.1819, 0.5369, 0.0006], ["Zn", "4c", 0.2427, 0.2625, 0.5093], ["B", "4c", 0.014, 0.6259, 0.4564], ["B", "4c", 0.115, 0.9804, 0.4933], ["O", "2a", 0, 0, 0.6132], ["O", "2b", 0, 0.5, 0.3691], ["O", "4c", 0.0206, 0.6421, 0.749], ["O", "4c", 0.0869, 0.3011, 0.3306], ["O", "4c", 0.129, 0.6713, 0.3154], ["O", "4c", 0.1362, 0.025, 0.2431], ["O", "4c", 0.1949, 0.9161, 0.6417], ["O", "4c", 0.2008, 0.177, 0.8418]], "relaxed_in": "B3LYP", "starting_structure": "a measured one from the Crystallography Open Database"}, "notes_on_the_results": {"notes": ["It was stopped before it finished."]}, "run_times": {"this_calculation": ["Our DFT code, B3LYP DFPT Γ-point phonons with their ground state, unfinished (48 atoms, 8 k-points): 5.0 h on 16 vCPUs (Intel Xeon)."]}}